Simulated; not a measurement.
{"formula": "ScZr6Co2", "space_group": "Immm", "property": "vacancy", "of": {"defect": "Zr vacancy", "site": ["Zr", "8n", 0.3074, 0.1989, 0], "ends_as": "Sc on Zr's site beside a vacancy of Sc", "charge": 0}, "method": {"name": "r²SCAN supercell, relaxed in a fixed cell", "program": "dft", "known_error": "In 25 pure metals the vacancy's energy was 0.3 eV from the measured one on average and up to 1.1 eV off; no alloy or metallic compound was checked, and of magnetic compounds only two oxides, whose O vacancies were 0.3 and 0.9 eV too high."}, "notes": ["It is in a supercell of 54 atoms that repeats every 9.5 Å.", "In the compound the chemical potential of Zr is at most its element's, and wherever it is lower, the vacancy costs less by as much.", "An element's sites are numbered in the order in which the structure lists them.", "The remaining notes are on the crystal's structure and ground state.", "r²SCAN puts the magnetic metals Cr, Fe and Co too low in energy beside many of their compounds, so one that has been made can seem unstable, most of all where that element is among its competing phases."], "values": {"formation_energy_with_its_atom_put_in_its_element_eV": 1.02, "the_same_with_no_atom_moved_eV": 3.13, "element_as": "ω-Zr (space group P6/mmm, lower in r²SCAN than its usual form)", "change_of_net_moment_muB": 0.0}, "structure": {"cell": {"a": 8.048, "b": 9.477, "c": 9.601}, "sites": [["Sc", "2a", 0, 0, 0], ["Sc", "2c", 0.5, 0.5, 0], ["Zr", "8l", 0, 0.2196, 0.2209], ["Zr", "8m", 0.2979, 0, 0.3079], ["Zr", "8n", 0.3074, 0.1989, 0], ["Co", "4g", 0, 0.3594, 0], ["Co", "4j", 0.5, 0, 0.1232]], "relaxed_in": "r²SCAN", "starting_structure": "a calculated one from the Alexandria database"}, "ground_state": {"method": "r²SCAN", "program": "dft", "energy_above_hull_meV_per_atom": 127, "magnetic_order": "none"}, "notes_on_the_results": {"notes": ["Of the sites that DFT relaxed, the cheapest is Zr3.", "Relaxing moves the nearest atoms: 3 Co by between 0.06 Å inwards and 0.16 Å outwards; 3 Zr by 0.05 Å inwards on average; 2 Sc by between 2.87 Å inwards and 0.10 Å outwards. One Sc atom moves into the empty site and leaves its own, so the defect is an antisite beside a vacancy of Sc. The distances that shorten by 0.4 Å or more, to under 3.6 Å, are 2 Co–Sc from 4.19 to 2.66 Å, 1 Sc–Zr from 5.88 to 3.19 Å, 2 Sc–Zr from 5.52 to 3.30 Å, 1 Co–Sc from 3.41 to 2.98 Å, 2 Sc–Zr from 5.34 to 3.53 Å and 1 Sc–Sc from 6.22 to 3.57 Å.", "The vacancy is set against the supercell relaxed without it, which lies 0.04 eV under the undistorted crystal. One Zr lies 7.9 Å away, about as far as the supercell reaches, yet its bond to one Co, which is 6.0 Å from the defect, goes from 2.90 to 2.75 Å. So the distortion may be that of the defect and its copies together, and a lone one's may differ. A learned potential (PET-OMat) gave DFT its first guesses, and found no other low minimum by pushing the atoms around this vacancy. From the undistorted crystal, DFT reached the same energy. Also relaxed: Zr1, at the same energy (its largest move is Sc's 2.82 Å and its shortest new contact is Co–Sc at 2.60 Å); Zr2, 0.40 eV higher (its largest move is Sc's 2.83 Å and its shortest new contact is Co–Sc at 2.54 Å). Part of that comparison is only on the relaxation's coarser k-points."]}, "run_times": {"this_property": ["The learned potential PET-OMat, relaxations of a supercell with a vacancy (53 atoms, 3 defect positions): 82 s on 16 vCPUs (AMD EPYC).", "r²SCAN relaxation in a fixed cell, 7 runs (16 k-points): from 2.3 min (54 atoms, 9 steps) to 9.8 min (53 atoms, 21 steps) on 16 vCPUs (Intel Xeon), summing to 33 min.", "r²SCAN single point, 19 runs: from 44 s (53 atoms, 16 k-points) to 7.2 min (53 atoms, 16 k-points, spin-polarised) on 16 vCPUs (Intel Xeon), summing to 84 min.", "r²SCAN single point (18 atoms, 48 k-points): 37 s on 4 vCPUs (Intel Xeon).", "Together these used 32 vCPU-hours.", "Its runs, timed or not, include those on the perfect crystal, but not any shared ones behind its element's energy."]}}